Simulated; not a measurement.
{"formula": "Nd2Pt2O7", "space_group": "Fd-3m", "property": "electronic permittivity and Born charges", "method": {"name": "HSE06 perturbation theory, with the ions held, on the structure from r²SCAN", "program": "our DFT code", "known_error": "In our tests of HSE06 on 19 crystals without moments, the electronic permittivity was typically 2% from the measured one, and at worst 35% too low, but no tested crystal had 4f in the core."}, "notes": ["The indices and the reflectance, at normal incidence, hold well below the gap and above the vibrations, and the polarisability is by Clausius and Mossotti's relation.", "Tensors have x along a and y in the plane of a and b, and a Born tensor is that of the atom at its site's listed position, with a row for each direction of the field. An element's sites are numbered in the structure's order.", "The structure's stability wasn't tested in HSE06.", "The values leave out spin–orbit coupling.", "The remaining notes are on the crystal's structure and ground state.", "Nd is calculated as trivalent, with its 4f electrons held in the core, so their moment and levels are left out. Its PAW file is pslibrary's, regenerated with an added f projector that was set by agreement with VASP.", "In our tests on compounds of Rh, Ir, Pd, Pt or Au with oxygen or a halogen, the gap in r²SCAN was typically 30 to 50% narrower than HSE06's, which may itself be too wide.", "The ground state's values with spin–orbit coupling are our DFT code's without it, plus the changes that VASP finds in r²SCAN, since our DFT code can't add it with our PAW files that hold 4f electrons in the core."], "caution": "Some of these results are doubtful; see the notes after them.", "values": {"electronic_permittivity": 5.99, "refractive_index": 2.45, "principal_refractive_indices": [2.448, 2.448, 2.448], "birefringence": 0.0, "reflectance_below_the_gap": 0.176, "electronic_polarisability_Å3_per_formula_unit": 21.1, "electronic_permittivity_tensor": [[5.99, 0, 0], [0, 5.99, 0], [0, 0, 5.99]], "born_charges_e": [{"site": "Nd", "mean": 4.12, "tensor": [[4.12, 0.08, 0.08], [0.08, 4.12, 0.08], [0.08, 0.08, 4.12]]}, {"site": "Pt", "mean": 3.09, "tensor": [[3.09, -0.7, -0.7], [-0.7, 3.09, -0.7], [-0.7, -0.7, 3.09]]}, {"site": "O1", "mean": -2.79}, {"site": "O2", "mean": -1.94, "tensor": [[-1.35, 0, 0], [0, -2.24, -1.01], [0, -1.01, -2.24]]}]}, "structure": {"origin_choice": 2, "cell": {"a": 10.428}, "sites": [["Nd", "16c", 0, 0, 0], ["Pt", "16d", 0.5, 0.5, 0.5], ["O", "8a", 0.125, 0.125, 0.125], ["O", "48f", 0.4161, 0.125, 0.125]], "relaxed_in": "r²SCAN", "starting_structure": "a measured one from the Crystallography Open Database"}, "ground_state": {"method": "r²SCAN", "program": "our DFT code", "energy_above_hull_meV_per_atom": 0, "magnetic_order_without_4f_moments": "none"}, "notes_on_the_results": {"notes": ["The field's k-mesh was a little too coarse. So HSE06's response is corrected by two thirds of the change that r²SCAN shows from that mesh to a converged one, since HSE06's electronic permittivity changed by about that share in our tests. Uncorrected, the mean electronic permittivity is 5.84.", "Where the gap without exact exchange is narrow or closed, as it is here, HSE06's electronic permittivity can be far off."]}, "run_times": {"this_property": ["Our DFT code, HSE06 single point (22 atoms, 16 k-points): 34 s on 16 vCPUs (AMD EPYC).", "Our DFT code, HSE06 DFPT permittivity and Born charges with their ground state (22 atoms, 16 k-points): 2.9 min on 16 vCPUs (AMD EPYC).", "Our DFT code, r²SCAN DFPT permittivity and Born charges with their ground state (22 atoms, 16 k-points): 54 s on 4 vCPUs (AMD EPYC).", "Our DFT code, r²SCAN DFPT permittivity and Born charges with their ground state (22 atoms, 4×4×4 k-mesh, 4×4×4 k-mesh for the field's response in a reduced basis): 2.7 min on 16 vCPUs (Intel Xeon).", "Together these used 1.7 vCPU-hours."]}}